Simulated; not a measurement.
{"title": "HF breaking the last Si–O back bond of (*O)Si(CH₃)₃, with a second HF as the proton's relay, on α-cristobalite SiO₂(101) with 2.4 OSiMe₃ and 2.4 OH per nm²", "sort": "cleavage of the last back bond", "process": "chemical etching, by neutral molecules or atoms in a vacuum, with no ions, light or solvent", "equation": "(*O)Si(CH₃)₃ + HF(g) + HF(g) → *OH + HF(g) + SiF(CH₃)₃(g)", "notation": "A star marks an atom that is bound to the rest of the solid, a dot a dangling bond, and (g) one molecule or atom in the gas.", "surface": "α-cristobalite SiO₂(101) with 2.4 OSiMe₃ and 2.4 OH per nm².", "molecules": ["HF, hydrogen fluoride"], "series": [{"series": "A molecule breaks one of a surface atom's bonds (the etchant: HF; the surface: α-cristobalite SiO₂(101) with 2.4 OSiMe₃ and 2.4 OH per nm²; the site: 1; the bond: to *O (a back bond); the atom's end groups: (CH₃)₃; the atom's bonds to the solid: 1)", "what_changes": "the proton's relay", "here": "HF"}], "method": {"slab": "The slab was cut from the bulk crystal, with two sheets of tetrahedra. Its lowest layers are held at the bulk's places, and their cut bonds are capped with H. Its top was annealed with the learned potential PET-MAD-S 1.6, and r²SCAN+rVV10 then chose among several forms. SiMe₃ took the place of H in half of the silanols. For this record DFT relaxed all but the 40 held atoms of the slab's 160 (Si₃₆C₁₂H₄₈O₆₄), in a periodic cell of 12.86 by 12.86 Å at 99° (1.63 nm²) that is 27.5 Å high.", "dft": "Plane-wave PAW DFT, with a cutoff of 570 eV (around which the plane waves fade out), the Γ point alone, Gaussian smearing of 0.01 eV and a dipole correction. Each gas is one molecule in a box, at the same cutoff. Structures were converged on r²SCAN+rVV10's own forces, to 0.03 eV/Å unless a doubt says otherwise, by our optimiser, in which a learned potential only chooses the next point. Each energy is then a single point with a search for lower electronic states, magnetic ones included. The values in HSE06-D3(BJ), rev-vdW-DF2, RPBE and ωB97M-V are such single points on r²SCAN+rVV10's structures, and not those methods' own minima or saddles. RPBE has no dispersion term, so can put a state that dispersion binds, as it does a large adsorbed molecule, far too high.", "search": "Paths were searched with the potential PET-MAD (PET-MAD-S 1.6, learned from r²SCAN without spin), with D3(BJ) added. From 1 choice of reacting atoms it relaxed 179 poses with the bonds half made, tried to climb from 26 of them to saddles, and drove the bonds from 16 other starts, and found 33 paths, repeats included. 5 of the lowest paths were then tried in DFT. The record gives one that runs downhill from the gas if there is one, and otherwise the lowest, preferring those without side reactions. Each saddle has a negative curvature in DFT, and was followed down on both sides. A lower path, or another reaction altogether, may exist. Any barrier between the gas and the path's start wasn't searched for in DFT. Beside those counts, a second search from 40 new starts, with another learned potential, offered DFT two further paths. The lowest product was also sought by a second search, from new starts. Adsorbed forms were then sought again, by 236 relaxations on PET-MAD, this time also keeping those in which a proton passes to a base. DFT relaxed none of the new forms. DFT also relaxed an adsorbed form that an earlier search had met on this surface, for this step or another. That gave the adsorbed complex, in which one gas lies 5.4 Å from the nearest of the surface's reacting atoms.", "clusters": "A value “on a cluster” is the slab's in ωB97M-V, plus the named method's less ωB97M-V's on C3H14F2OSi2, which is cut from each structure around the reacting atoms, with H on its 3 cut bonds. A gas is its own cluster. Those runs are the DFT code's, all-electron and scalar-relativistic, with the functionals in x2c-TZVPPall with added diffuse functions, and with no counterpoise correction. CCSD(T) is on restricted Hartree–Fock orbitals, with a frozen core and frozen natural orbitals, in x2c-TZVPPall, and MP2 adds the step to x2c-QZVPPall with diffuse functions, without extrapolating. Whatever the cluster leaves out, such as most of a molecule's binding by dispersion, stays the hybrid's. As a test of the cut, the change from r²SCAN+rVV10 to ωB97M-V in the barrier differs by 0.12 eV between cluster and slab, or 8% of that value.", "zero_point_terms": "They are harmonic, from the vibrations of 19 atoms at and around the reacting bonds, with all the others held.", "warnings": "The optimiser's points go through the program's interface for dynamics, which can warn of a trajectory's energy whenever the search jumps to an unrelated structure. A real change of electronic state at a given structure shows against its single point, and is then listed as a doubt."}, "known_errors": ["Where 17 saddles from the same search were set against experiments, mostly for small molecules on silicon and metals, r²SCAN+rVV10's energy from the gas was off by 0.38 eV on average (70% of their mean size), and too low in 16. Against seven measured activation energies of eliminations from silanes, halodisilanes and germanes in the gas, r²SCAN+rVV10 with zero-point terms was off by 0.18 eV on average (8%), and missed our mark on the changes between like reactions (0.28 eV off, or about 100% of their mean size). On those molecules ωB97M-V (7%) and CCSD(T) (5%) met our marks. The highest step of one atom's removal didn't predict the measured activation energies of eight whole etches of Si and SiO₂, and missed our mark. Three of those, all by halogens or their atoms, had a stage for which no path to a stable product was found, and the other five were off by 0.8 eV on average (about 80%).", "In a random 44 steps with a whole barrier, a harder search from another seed moved that by a mean 0.04 eV (3%), and lowered no highest saddle by over 0.05 eV, but in two it found only a barrier 0.3 or 0.5 eV (5 or 48%) higher. Of eight with a partial or stray path, it lowered one by 1.05 eV (75% of those barriers' mean). Of 11 with no barrier, it gave a saddle in one. ", "Energies are electronic ones, extrapolated to no smearing, with no zero-point, thermal or entropy terms and no spin–orbit coupling. They hold for this slab and coverage, and the slab's size wasn't varied for this case.", "A lower adsorbed form may still lie nearby. "], "doubts": ["Some of these results are doubtful; see the notes after them."], "reacting_bonds": {"mechanism_searched": "The reacting Si atom gains F, and the O atom from which it parts gains H. The proton goes by way of a second HF, which takes it and gives up one of its own.", "site_and_mechanism": "by a relay", "bonds_to_form": ["Si134–F161", "F163–H162", "O133–H164"], "bonds_to_break": ["F161–H162", "F163–H164", "Si134–O133"]}, "outcome": "One saddle was found on the path.", "values": [{"quantity": "barrier", "definition": "The energy of the saddle less that of the adsorbed complex. The path itself starts 0.49 eV above the latter, and no barrier between those two was calculated.", "eV": {"r²SCAN+rVV10": 1.55, "CCSD(T) on a cluster": 1.75, "HSE06-D3(BJ)": 1.66, "rev-vdW-DF2": 1.51, "RPBE": 1.59, "ωB97M-V": 1.6}, "agreement": "The slab's 4 methods with dispersion span 0.15 eV, or 10% of r²SCAN+rVV10's value.", "zero_point_term_to_add_eV": {"r²SCAN+rVV10": -0.01}}, {"quantity": "saddle's energy from the gas", "definition": "The energy of the saddle less that of the reactants apart. It's negative where the saddle lies below the gas's level.", "eV": {"r²SCAN+rVV10": 0.08, "CCSD(T) on a cluster": 0.47, "HSE06-D3(BJ)": 0.36, "rev-vdW-DF2": 0.17, "RPBE": 1.06, "ωB97M-V": 0.29}, "agreement": "The slab's 4 methods with dispersion agree on the sign, and span 0.28 eV. RPBE, without dispersion, has the same sign as r²SCAN+rVV10.", "zero_point_term_to_add_eV": {"r²SCAN+rVV10": 0.15}}, {"quantity": "reverse barrier", "definition": "The energy of the saddle less that of the path's end.", "eV": {"r²SCAN+rVV10": 1.38, "CCSD(T) on a cluster": 1.52, "HSE06-D3(BJ)": 1.49, "rev-vdW-DF2": 1.45, "RPBE": 2.61, "ωB97M-V": 1.41}, "agreement": "The slab's 4 methods with dispersion span 0.11 eV, or 8% of r²SCAN+rVV10's value.", "zero_point_term_to_add_eV": {"r²SCAN+rVV10": 0.0}}, {"quantity": "adsorption energy", "definition": "The energy of the adsorbed complex less that of the reactants apart. It's negative where the gas binds, before it reacts. Only places near the reacting sites were searched.", "eV": {"r²SCAN+rVV10": -1.47, "CCSD(T) on a cluster": -1.28, "HSE06-D3(BJ)": -1.3, "rev-vdW-DF2": -1.34, "RPBE": -0.53, "ωB97M-V": -1.31}, "agreement": "The slab's 4 methods with dispersion agree on the sign, and span 0.17 eV, or 12% of r²SCAN+rVV10's value. RPBE, without dispersion, has the same sign as r²SCAN+rVV10.", "zero_point_term_to_add_eV": {"r²SCAN+rVV10": 0.15}}, {"quantity": "reaction energy", "definition": "The energy of the products apart less that of the reactants apart. It's negative where the step releases energy. The surface after was relaxed from this path's end, and may not be in its lowest form.", "eV": {"r²SCAN+rVV10": -0.43, "CCSD(T) on a cluster": -0.28, "HSE06-D3(BJ)": -0.31, "rev-vdW-DF2": -0.54, "RPBE": -1.6, "ωB97M-V": -0.31}, "agreement": "The slab's 4 methods with dispersion agree on the sign, and span 0.23 eV, or 53% of r²SCAN+rVV10's value. RPBE, without dispersion, has the same sign as r²SCAN+rVV10.", "zero_point_term_to_add_eV": {"r²SCAN+rVV10": 0.03}}, {"quantity": "reaction energy before anything leaves", "definition": "The energy of the path's end less that of the reactants apart.", "eV": {"r²SCAN+rVV10": -1.29, "CCSD(T) on a cluster": -1.05, "HSE06-D3(BJ)": -1.13, "rev-vdW-DF2": -1.29, "RPBE": -1.55, "ωB97M-V": -1.12}, "agreement": "The slab's 4 methods with dispersion agree on the sign, and span 0.17 eV, or 13% of r²SCAN+rVV10's value. RPBE, without dispersion, has the same sign as r²SCAN+rVV10.", "zero_point_term_to_add_eV": {"r²SCAN+rVV10": 0.15}}, {"quantity": "desorption energy of what leaves", "definition": "The energy of the products apart less that of the path's end. It includes the surface's relaxation afterwards, and no barrier to it was searched for.", "eV": {"r²SCAN+rVV10": 0.86, "CCSD(T) on a cluster": 0.77, "HSE06-D3(BJ)": 0.82, "rev-vdW-DF2": 0.75, "RPBE": -0.05, "ωB97M-V": 0.8}, "agreement": "The slab's 4 methods with dispersion agree on the sign, and span 0.11 eV, or 13% of r²SCAN+rVV10's value. RPBE, without dispersion, has the opposite sign to r²SCAN+rVV10.", "zero_point_term_to_add_eV": {"r²SCAN+rVV10": -0.12}}], "rate_constants": {"about": "log₁₀ of rates in s⁻¹ over one saddle at one site, by harmonic transition-state theory. Each takes its method's energies, and r²SCAN+rVV10's quantum vibrations of the atoms that the zero-point terms cover, with those under 50 cm⁻¹ raised to that. The spread is that of the methods with dispersion. It isn't the whole error, since tunnelling, other paths, anharmonic motion and the other atoms' entropy are left out. None is given where a barrier is too low for the theory, or from a molecule that the method binds by under 3kT. They haven't been checked against measurements, and aren't rates of growth or etching.", "tables": [{"of": "From the adsorbed complex over the saddle. The molecule can desorb instead, so this doesn't rank gases by how readily they react.", "rates": [{"celsius": 25, "log10_per_second": {"r²SCAN+rVV10": -13.9, "CCSD(T) on a cluster": -17.3, "HSE06-D3(BJ)": -15.7, "rev-vdW-DF2": -13.2, "RPBE": -14.6, "ωB97M-V": -14.7}, "spread_in_decades": 4.1}, {"celsius": 250, "log10_per_second": {"r²SCAN+rVV10": -2.8, "CCSD(T) on a cluster": -4.7, "HSE06-D3(BJ)": -3.8, "rev-vdW-DF2": -2.4, "RPBE": -3.2, "ωB97M-V": -3.3}, "spread_in_decades": 2.3}, {"celsius": 600, "log10_per_second": {"r²SCAN+rVV10": 3.0, "CCSD(T) on a cluster": 1.9, "HSE06-D3(BJ)": 2.4, "rev-vdW-DF2": 3.3, "RPBE": 2.8, "ωB97M-V": 2.8}, "spread_in_decades": 1.4}]}, {"of": "Backwards from the path's end over the saddle. The molecule can desorb instead, so this doesn't rank gases by how readily they react.", "rates": [{"celsius": 25, "log10_per_second": {"r²SCAN+rVV10": -12.2, "CCSD(T) on a cluster": -14.7, "HSE06-D3(BJ)": -14.1, "rev-vdW-DF2": -13.5, "RPBE": null, "ωB97M-V": -12.7}, "spread_in_decades": 2.5}, {"celsius": 250, "log10_per_second": {"r²SCAN+rVV10": -2.6, "CCSD(T) on a cluster": -4.0, "HSE06-D3(BJ)": -3.7, "rev-vdW-DF2": -3.3, "RPBE": null, "ωB97M-V": -2.9}, "spread_in_decades": 1.4}, {"celsius": 600, "log10_per_second": {"r²SCAN+rVV10": 2.4, "CCSD(T) on a cluster": 1.6, "HSE06-D3(BJ)": 1.8, "rev-vdW-DF2": 2.0, "RPBE": null, "ωB97M-V": 2.3}, "spread_in_decades": 0.8}]}]}, "notes": ["A separate search over sites and conformers found no product of this equation alone that lies more than 0.05 eV below this path's."], "states": {"about": "All of these are r²SCAN+rVV10's, unless a key names another method. An atom's number is its place in the cell, and a bonded neighbour is any atom within about 1.3 times the sum of the covalent radii, which at a saddle can be a mere contact. Energies count from the surface before the step, with any arriving gas far away. An imaginary wavenumber is from DFT's curvature along a direction that the optimiser's model gave, so its size is a lower limit. Stiff vibrations are the harmonic ones above 1300 cm⁻¹, of the atoms around the reacting bonds alone. A slab's gap and edges are those of the whole thin slab at its k-points, surface states and underside included, so they aren't the material's own. Where a molecule has no bound empty level, its LUMO is a state of its box. The dipole is the whole cell's, and is positive where its positive end is on top.", "in_order": [{"state": "the surface before the step", "is": "a minimum", "lengths_Å": {"Si134–O133": 1.66}, "bonded_neighbours_Å": {"O133": "Si83 1.60, Si134 1.66", "Si134": "O133 1.66, C139 1.86, C135 1.86, C143 1.86"}, "bader_charges_e": {"O133": -1.7, "Si134": 3.06}, "gap_eV": {"r²SCAN+rVV10": 5.93, "HSE06-D3(BJ)": 6.74}, "band_edges_from_the_vacuum_eV": {"r²SCAN+rVV10": {"highest_filled": -6.86, "lowest_empty": -0.93}, "HSE06-D3(BJ)": {"highest_filled": -7.51, "lowest_empty": -0.78}}, "dipole_e_Å": 0.44, "angles_deg": {"Si134–O133–Si83": 163}}, {"state": "the first arriving gas", "is": "a molecule of HF", "lengths_Å": {"F161–H162": 0.92}, "stiff_vibrations_per_cm": [4095], "bonded_neighbours_Å": {"F161": "H162 0.92", "H162": "F161 0.92"}, "bader_charges_e": {"F161": -0.72, "H162": 0.72}, "homo_lumo_gap_eV": {"r²SCAN+rVV10": 9.73, "HSE06-D3(BJ)": 10.74}}, {"state": "the second arriving gas", "is": "a molecule of HF", "lengths_Å": {"F163–H164": 0.92}, "stiff_vibrations_per_cm": [4095], "bonded_neighbours_Å": {"F163": "H164 0.92", "H164": "F163 0.92"}, "bader_charges_e": {"F163": -0.72, "H164": 0.72}, "homo_lumo_gap_eV": {"r²SCAN+rVV10": 9.73, "HSE06-D3(BJ)": 10.74}}, {"state": "the adsorbed complex", "is": "a minimum off the path, the lowest that was found with the gas whole, which may lie at another site", "energy_eV": -1.47, "lengths_Å": {"F163–H162": 3.87, "F161–H162": 0.96, "F163–H164": 1.0, "H164–O105": 1.44, "H162–O98": 1.61}, "bonded_neighbours_Å": {"O98": "H102 0.98, Si74 1.64", "O105": "Si81 1.64, Si106 1.72", "F161": "H162 0.96", "H162": "F161 0.96", "F163": "H164 1.00", "H164": "F163 1.00"}, "bader_charges_e": {"O98": -1.47, "O105": -1.65, "F161": -0.79, "H162": 0.75, "F163": -0.78, "H164": 0.73, "sum over the atoms from the gas": -0.09}, "gap_eV": {"r²SCAN+rVV10": 5.91, "HSE06-D3(BJ)": 6.72}, "dipole_e_Å": 0.41}, {"state": "the path's start", "is": "a minimum", "energy_eV": -0.98, "lengths_Å": {"Si134–F161": 4.19, "F163–H162": 1.67, "O133–H164": 1.43, "F161–H162": 0.94, "F163–H164": 1.0, "Si134–O133": 1.72}}, {"state": "the saddle", "is": "a saddle", "energy_eV": 0.08, "lengths_Å": {"Si134–F161": 2.02, "F163–H162": 1.13, "O133–H164": 1.01, "F161–H162": 1.14, "F163–H164": 1.53, "Si134–O133": 1.95}, "angles_deg": {"H162–F161–Si134": 113, "O133–Si134–F161": 76, "F161–H162–F163": 163, "H164–F163–H162": 77, "F163–H164–O133": 162, "Si134–O133–H164": 109}, "imaginary_wavenumber_per_cm": 189, "bonded_neighbours_Å": {"O133": "H164 1.01, Si83 1.68, Si134 1.95", "Si134": "C143 1.86, C139 1.88, C135 1.88, O133 1.95, F161 2.02", "F161": "H162 1.14, Si134 2.02", "H162": "F163 1.13, F161 1.14", "F163": "H162 1.13", "H164": "O133 1.01"}, "bader_charges_e": {"O133": -1.54, "Si134": 3.01, "F161": -0.81, "H162": 0.72, "F163": -0.77, "H164": 0.67}, "gap_eV": {"r²SCAN+rVV10": 5.76, "HSE06-D3(BJ)": 6.61}, "dipole_e_Å": 0.21}, {"state": "the path's end", "is": "a minimum", "energy_eV": -1.29, "lengths_Å": {"Si134–F161": 1.65, "F163–H162": 0.95, "O133–H164": 0.97, "F161–H162": 1.55, "F163–H164": 2.02, "Si134–O133": 4.39}, "bonded_neighbours_Å": {"O133": "H164 0.97, Si83 1.62", "Si134": "F161 1.65, C135 1.85, C143 1.85, C139 1.85", "F161": "Si134 1.65", "H162": "F163 0.95", "F163": "H162 0.95", "H164": "O133 0.97"}, "bader_charges_e": {"O133": -1.46, "Si134": 3.04, "F161": -0.87, "H162": 0.75, "F163": -0.77, "H164": 0.63}, "gap_eV": {"r²SCAN+rVV10": 5.91, "HSE06-D3(BJ)": 6.48}, "dipole_e_Å": 0.94}, {"state": "the surface after the step", "is": "a minimum", "lengths_Å": {"O133–H164": 0.97}, "stiff_vibrations_per_cm": [3739], "bonded_neighbours_Å": {"O133": "H164 0.97, Si83 1.63", "H164": "O133 0.97"}, "bader_charges_e": {"O133": -1.45, "H164": 0.62}, "gap_eV": {"r²SCAN+rVV10": 5.92, "HSE06-D3(BJ)": 6.75}, "band_edges_from_the_vacuum_eV": {"r²SCAN+rVV10": {"highest_filled": -6.97, "lowest_empty": -1.04}, "HSE06-D3(BJ)": {"highest_filled": -7.63, "lowest_empty": -0.87}}, "dipole_e_Å": 0.4}, {"state": "the first leaving gas", "is": "a molecule of HF", "lengths_Å": {"F163–H162": 0.92}, "stiff_vibrations_per_cm": [4095], "bonded_neighbours_Å": {"H162": "F163 0.92", "F163": "H162 0.92"}, "bader_charges_e": {"H162": 0.72, "F163": -0.72}, "homo_lumo_gap_eV": {"r²SCAN+rVV10": 9.73, "HSE06-D3(BJ)": 10.74}}, {"state": "the second leaving gas", "is": "a molecule of SiC₃H₉F", "lengths_Å": {"Si134–F161": 1.61}, "bonded_neighbours_Å": {"Si134": "F161 1.61, C139 1.86, C143 1.86, C135 1.86", "F161": "Si134 1.61"}, "bader_charges_e": {"Si134": 3.06, "F161": -0.88}, "homo_lumo_gap_eV": {"r²SCAN+rVV10": 7.29, "HSE06-D3(BJ)": 7.61}}]}, "structures": {"about": "Positions in Å of the reacting groups and the atoms that hold them, with the vacuum along +z. The minima and saddles are r²SCAN+rVV10's. The slab is periodic in its plane, so two bonded atoms may be printed a cell apart.", "the path's start": "Si83 9.09 8.90 12.84; O133 8.79 8.50 14.40; Si134 8.59 9.44 15.83; C135 9.43 11.05 15.48; H136 8.95 11.61 14.67; H137 9.43 11.69 16.36; H138 10.47 10.88 15.19; C139 9.36 8.54 17.25; H140 10.44 8.41 17.17; H141 9.17 9.13 18.15; H142 8.89 7.57 17.41; C143 6.77 9.47 16.13; H144 6.38 8.45 16.12; H145 6.55 9.89 17.11; H146 6.22 10.04 15.38; F161 6.72 5.99 17.31; H162 6.98 6.14 16.42; F163 7.60 6.43 14.90; H164 8.08 7.28 14.65", "the saddle": "Si83 9.07 8.92 12.79; O133 8.76 8.44 14.37; Si134 8.60 9.36 16.09; C135 9.16 10.95 15.26; H136 8.60 11.25 14.37; H137 9.06 11.75 15.99; H138 10.22 10.91 15.00; C139 9.64 9.43 17.65; H140 10.61 8.95 17.50; H141 9.83 10.47 17.93; H142 9.15 8.91 18.47; C143 6.75 9.33 16.29; H144 6.34 8.34 16.10; H145 6.49 9.60 17.32; H146 6.28 10.03 15.61; F161 8.65 7.39 16.57; H162 8.05 6.73 15.86; F163 7.55 6.32 14.94; H164 8.26 7.57 14.41", "the path's end": "Si83 8.86 9.00 12.82; O133 8.64 8.45 14.33; Si134 7.51 7.27 18.40; C135 8.94 8.32 17.89; H136 8.95 8.49 16.81; H137 8.90 9.29 18.37; H138 9.89 7.85 18.16; C139 7.57 6.77 20.19; H140 8.53 6.30 20.43; H141 7.45 7.64 20.84; H142 6.78 6.06 20.42; C143 5.87 7.95 17.88; H144 5.04 7.33 18.23; H145 5.72 8.96 18.28; H146 5.80 8.01 16.79; F161 7.66 5.85 17.57; H162 7.27 5.94 16.06; F163 7.06 6.15 15.16; H164 7.88 7.86 14.47"}, "notes_on_the_results": {"doubts": ["The groups are crowded, and this is one of several ways to place them.", "The path's start lies 0.49 eV above the adsorbed complex. No path up to it was converged, so a higher saddle may lie there."]}, "run_times": ["search for the step's paths with the learned potential PET-MAD and D3(BJ) (164 atoms): 7,859 s on 16 vCPUs (AMD EPYC).", "starts for a second search with the learned potential PET-MAD and D3(BJ) (164 atoms): 744 s on 8 vCPUs (AMD EPYC).", "searches for saddles and their ends with a learned potential, and not DFT (164 atoms): 96 s on one shared H100.", "single points on a second search's paths with the learned potential PET-MAD and D3(BJ) (164 atoms): 395 s on 4 vCPUs (AMD EPYC).", "r²SCAN+rVV10 relaxation, with the learned potential PET-MAD choosing the steps, 12 runs (148 to 164 atoms): 45 to 185 s each on 16 vCPUs (AMD EPYC, AMD EPYC 9755, Intel Xeon).", "r²SCAN+rVV10 single point, with a search for lower electronic states, 15 runs (148 to 164 atoms): 53 to 188 s each on 16 vCPUs (AMD EPYC, AMD EPYC 9755, Intel Xeon).", "r²SCAN+rVV10 relaxation of a molecule in the DFT code, with the learned potential PET-MAD choosing the steps, 4 runs (2 to 14 atoms): 11 to 65 s each on 8 vCPUs (AMD EPYC).", "r²SCAN+rVV10 single point of a molecule in the DFT code, with a search for lower electronic states, 4 runs (2 to 14 atoms): 17 to 67 s each on 8 vCPUs (AMD EPYC).", "r²SCAN+rVV10 search for saddles and their ends in the DFT code, with the learned potential PET-MAD choosing the steps (164 atoms): 1,194 s on 16 vCPUs (AMD EPYC).", "search for the lowest product with the learned potential PET-MAD and D3(BJ), 2 runs (162 to 164 atoms): 678 to 683 s each on 16 vCPUs (AMD EPYC, Intel Xeon).", "first guesses at the step's saddles with the learned potential PET-MAD and D3(BJ) (162 atoms): 422 s on 16 vCPUs (Intel Xeon).", "relaxations with a learned potential, and not DFT (148 atoms): 44 s on one shared H100.", "checks of the proposed structures with the learned potential PET-MAD and D3(BJ) (162 atoms): 84 s on 8 vCPUs (AMD EPYC).", "rev-vdW-DF2 single point of a molecule in the DFT code, with a search for lower electronic states, 3 runs (2 to 14 atoms): 9 to 22 s each on 8 vCPUs (AMD EPYC).", "RPBE single point of a molecule in the DFT code, with a search for lower electronic states, 3 runs (2 to 14 atoms): 6 to 12 s each on 8 vCPUs (AMD EPYC).", "HSE06-D3(BJ) single point of a molecule in the DFT code, with a search for lower electronic states, 3 runs (2 to 14 atoms): 12 to 31 s each on 8 vCPUs (AMD EPYC).", "ωB97M-V single point of a molecule in the DFT code, with a search for lower electronic states, 3 runs (2 to 14 atoms): 30 to 94 s each on 8 vCPUs (AMD EPYC).", "rev-vdW-DF2 single point, with a search for lower electronic states (160 atoms): 80 s on 16 vCPUs (AMD EPYC).", "RPBE single point, with a search for lower electronic states (160 atoms): 41 s on 16 vCPUs (AMD EPYC).", "HSE06-D3(BJ) single point, with a search for lower electronic states (160 atoms): 18 s on one H100.", "ωB97M-V single point, with a search for lower electronic states (160 atoms): 34 s on one H100.", "rev-vdW-DF2 single points on 4 structures in the DFT code, with a search for lower electronic states (164 atoms): 319 s on 16 vCPUs (Intel Xeon 6975P-C).", "RPBE single points on 4 structures in the DFT code, with a search for lower electronic states (164 atoms): 255 s on 16 vCPUs (AMD EPYC 9755).", "HSE06-D3(BJ) single points on 4 structures in the DFT code, with a search for lower electronic states (164 atoms): 63 s on one H100.", "ωB97M-V single points on 4 structures in the DFT code, with a search for lower electronic states (164 atoms): 120 s on one H100.", "r²SCAN+rVV10 force constants by finite differences in the DFT code, 5 runs (148 to 164 atoms): 231 to 2,049 s each on 16 vCPUs (AMD EPYC, AMD EPYC 9755).", "r²SCAN+rVV10 force constants by finite differences in the DFT code, 3 runs (2 to 14 atoms): 25 to 596 s each on 8 vCPUs (AMD EPYC).", "search for adsorbed complexes with the learned potential PET-MAD and D3(BJ), 2 runs (164 atoms): 1,105 to 1,173 s each on 16 vCPUs (AMD EPYC).", "single points of a molecule or a capped cluster in HSE06-D3(BJ), ωB97M-V, r²SCAN+rVV10, in a triple-zeta basis, in the DFT code, 8 runs (2 to 22 atoms): 3 to 23 s each on 8 vCPUs (AMD EPYC, AMD EPYC 9755).", "CCSD(T) of a molecule or a capped cluster in a triple-zeta basis, with MP2 in a quadruple-zeta one, in the DFT code, 4 runs (18 to 22 atoms): 64 to 159 s each on 16 vCPUs (AMD EPYC, AMD EPYC 9755, Intel Xeon).", "CCSD(T) of a molecule or a capped cluster in a triple-zeta basis, with MP2 in a quadruple-zeta one, in the DFT code, 4 runs (2 to 14 atoms): 4 to 74 s each on 8 vCPUs (AMD EPYC)."]}